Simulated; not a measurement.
{"step": "CHCHCCHC* → CHCCHC* + CH*", "face": "Ni(111)", "about": "Part of a network of reactions for the thermal atomic layer deposition of Ni on itself. The slab was cut from the crystal at rev-vdW-DF2's lattice (a = 3.497 Å), and is 6.1 Å thick, with its lowest 50% of atoms held. It's a magnet in rev-vdW-DF2, with up to 0.7 μB on an atom, and the learned potentials that proposed its structures take no spin. In rev-vdW-DF2's tests of this slab with Cl, CO and an adatom, a finer k-mesh than the energies' moved an energy of adsorption by up to 0.01 eV (0.8%), a wider cell (where the site was the same) by 0.007 eV (0.4%), and more held layers by 0.01 eV (0.6%), where the percentages are of those energies' mean size. r²SCAN+rVV10 makes the clean slab a stronger magnet than rev-vdW-DF2 does (0.81 μB an atom against 0.65), and can stand apart on it: counted from CH₄ and H₂, it puts a C atom 0.48 eV higher, against at most 0.13 on the pure metals without spin.", "method": "Plane-wave PAW DFT in our DFT code. rev-vdW-DF2 made the structures and vibrations, from starts that learned potentials proposed, and r²SCAN+rVV10, optB88-vdW and RPBE are single points on those structures. optB88-vdW is close kin to rev-vdW-DF2, so their agreement shows little, and RPBE has no dispersion, so it binds large fragments too weakly. A star marks what is adsorbed. Each fragment is alone in its cell on a clean face, where a film that grows is crowded and rough. Energies are electronic, with no zero-point energy unless they say so. The slab is Ni64, with its lowest 32 atoms held, in a cell of 0.85 nm² by 22.5 Å, with a dipole correction. Its k-mesh is 2×2 shifted for structures and 3×3 shifted for energies, which are extrapolated from a Gaussian smearing of 0.2 eV. Each energy had a search for lower electronic states. rev-vdW-DF2's also tested for a magnet, and the other methods have spin only where it found one. Wavenumbers are with the slab held still, so by the reduced mass the stretch of a bond to one of its atoms is too low, by up to about half where that atom is much the lighter. Reactants and products are each at their lowest found, and apart, from runs that aren't among those timed here. Atoms count as bonded within 1.22 times the sum of their covalent radii plus 0.1 Å, and hollows of different stacking aren't told apart.", "search": "The learned potential PET-MAD began 18 scans and 40 guesses with the bonds half made, and refined the lowest, which it also tried at 24 other places. Another learned potential climbed from 32 copies of the lowest tops. DFT tried 3 of the lowest paths, and a lower one may exist. Moves between sites and conformers are taken to be faster than the step. One calculator jumped between all these structures, which is the likely cause of any warning on its trajectory's energy.", "known_errors": ["Against 15 barriers of small molecules on Ru, Rh, Ir and NiAl, derived from measurements (three are those of functionals that match molecular beams, one of them RPBE), the mean absolute error was 0.41 eV (46% of the mean size) in rev-vdW-DF2, 0.50 (55%) in r²SCAN+rVV10, 0.35 (39%) in optB88-vdW and 0.16 (18%) in RPBE. On average rev-vdW-DF2 put the 7 from the gas 0.56 eV (77%) too low, the 5 splittings on the surface 0.29 eV (31%) too low and the 3 recombinations 0.28 eV (22%) too high. In rev-vdW-DF2, 29 differences between them of over 0.2 eV (0.87 on average) were 58% off, and 86% had the right sign. So rev-vdW-DF2 missed our pass mark (0.2 eV and 25%, with differences under 50% off and 85% right in sign). RPBE met it. Trends between faces are barely tested. No measured case had a halogen, a precursor or a large ligand, or was on Mo or a silicide.", "A random 162 steps were searched again on PET-MAD alone, about three times as hard and from another seed. In rev-vdW-DF2 its top was over 0.1 eV lower (about 14% of a typical barrier) in 24, and that much higher in 11. Only 10 of the lower ones were converged saddles that lead to the products, and those were at most 0.5 eV lower.", "As a test of the program alone, VASP made r²SCAN+rVV10 single points on the same structures for 1099 steps of smaller fragments without spin. Its barriers differed from our DFT code's by a mean 0.004 eV (0.6% of their mean size), and by at most 0.03."], "outcome": "The top is a saddle that was converged on DFT's forces, with a negative curvature along its mode. DFT relaxations from its two sides gave the structures before and after it. Those could stop at 0.05 eV/Å, so either may be a shelf and no true minimum.", "top_above_the_reactants_eV": {"rev-vdW-DF2": 1.2, "r²SCAN+rVV10": 1.35, "optB88-vdW": 1.27, "RPBE": 1.26, "range": "0.15 eV, 12% of their mean size (0.15 eV without RPBE)"}, "reaction_energy_eV": {"rev-vdW-DF2": 0.18, "r²SCAN+rVV10": 0.37, "optB88-vdW": 0.24, "RPBE": 0.21, "range": "0.19 eV, 76% of their mean size (0.19 eV without RPBE)", "signs": "agree"}, "rates": {"about": "By transition-state theory, at kT/h over the highest in free energy of the top and the two sides, with no tunnelling, diffusion or count of equivalent paths. Where two fragments meet, a constant is per site, and is to be multiplied by both coverages. The adsorbate's atoms vibrate harmonically on a rigid slab, with imaginary modes and those under 50 cm⁻¹ raised to that, which understates the entropy of what is loosely bound.", "°C": [200, 300, 400], "forward": {"rev-vdW-DF2_zero_point_change_to_the_top_eV": -0.08, "rev-vdW-DF2_prefactor_over_the_top_at_300_°C_per_s": "7.7e+12", "log10_rate_constant_per_s": {"rev-vdW-DF2": [0.9, 3.0, 4.6], "r²SCAN+rVV10": [-0.7, 1.7, 3.4], "optB88-vdW": [0.1, 2.4, 4.0], "RPBE": [0.2, 2.5, 4.1], "range": [1.6, 1.3, 1.2], "range_without_RPBE": [1.6, 1.3, 1.2]}}, "backward": {"rev-vdW-DF2_zero_point_change_to_the_top_eV": 0.0, "rev-vdW-DF2_prefactor_over_the_top_at_300_°C_per_s": "5.8e+12", "log10_rate_constant_per_s": {"rev-vdW-DF2": [1.9, 3.8, 5.2], "r²SCAN+rVV10": [2.3, 4.2, 5.5], "optB88-vdW": [1.8, 3.7, 5.1], "RPBE": [1.6, 3.5, 4.9], "range": [0.7, 0.7, 0.6], "range_without_RPBE": [0.5, 0.5, 0.4]}}}, "in_rev-vdW-DF2": {"apart": {"CHCHCCHC*": "C to 3 Ni (×3); C to 1 Ni (×2)", "CH*": "C to 3 Ni", "CHCCHC*": "C to 3 Ni (×3); C to 1 Ni"}, "along_the_path": {"before": {"eV_against_the_top_on_the_structures_mesh": -0.51, "parting_C5–C7_Å": 1.48, "bonded": "C to 3 Ni (×3); C to 1 Ni; C to 2 Ni"}, "top": {"eV_against_the_top_on_the_structures_mesh": 0.0, "parting_C5–C7_Å": 2.02, "bonded": "C to 3 Ni (×3); C to 1 Ni; C to 2 Ni"}, "after": {"eV_against_the_top_on_the_structures_mesh": -0.07, "parting_C5–C7_Å": 2.43, "bonded": "C to 3 Ni (×3); C to 1 Ni; C to 2 Ni"}}, "at_the_top": {"bonds_to_the_slab_Å": {"C1–Ni(s)": [1.84, 1.85, 1.94], "C2–Ni(s)": [2.06], "C4–Ni(s)": [1.9, 2.08, 2.17], "C5–Ni(s)": [1.95, 2.06], "C7–Ni(s)": [1.84, 1.87, 1.93]}, "own_bonds_Å": {"C1–C2": 1.43, "C2–H3": 1.1, "C2–C4": 1.44, "C4–C5": 1.42, "C5–H6": 1.1, "C7–H8": 1.1}, "bader_charge_e": -1.17, "bader_charges_e": {"C1": -0.42, "C2": -0.05, "H3": 0.07, "C4": -0.27, "C5": -0.22, "H6": 0.08, "C7": -0.43, "H8": 0.08}, "work_function_eV": {"clean": 5.33, "with_it": 4.59}, "d_band_centre_of_the_bonded_atoms_when_clean_eV": -1.46, "moment_of_the_cell_μB": {"clean": 41.45, "with_it": 37.96}, "largest_move_of_a_slab_atom_Å": 0.26, "wavenumbers_cm-1": "178i 210 257 317 356 372 417 444 492 525 569 579 726 758 803 881 919 1010 1116 1247 1330 3007 3016 3018", "structure_Å": "C1 0.00 0.00 1.24; C2 -0.88 0.83 2.00; H3 -1.49 0.46 2.84; C4 -1.03 2.15 1.43; C5 -1.65 3.40 1.64; H6 -2.05 3.76 2.60; C7 0.15 4.26 1.30; H8 0.42 4.29 2.36; Ni(s) 0.01 -1.50 0.17; Ni(s) -1.33 0.66 0.01; Ni(s) 1.30 0.61 0.07; Ni(s) -2.58 2.79 0.05; Ni(s) 0.14 2.77 0.07; Ni(s) -1.27 4.87 0.25; Ni(s) 1.29 4.95 0.03"}}, "run_times": ["a search for a fragment's poses with the learned potential PET-MAD (72 atoms): 606 s on 16 vCPUs (AMD EPYC).", "a search for a step's saddles with the learned potential PET-MAD (72 atoms): 1,334 s on 16 vCPUs (Intel Xeon).", "rev-vdW-DF2 search for a saddle and its ends in our DFT code, with the learned potential PET-MAD choosing the steps, 2 runs (72 atoms): 1,388 to 1,500 s each on 16 vCPUs (Intel Xeon).", "rev-vdW-DF2 relaxation of a slab in our DFT code (64 atoms): 78 s on 16 vCPUs (AMD EPYC).", "rev-vdW-DF2 single point on a slab in our DFT code, with a search for lower electronic states, 3 runs (64 to 72 atoms): 145 to 482 s each on 16 vCPUs (AMD EPYC, Intel Xeon).", "r²SCAN+rVV10 single point on a slab in our DFT code, with a search for lower electronic states, 2 runs (64 to 72 atoms): 550 to 879 s each on 16 vCPUs (Intel Xeon).", "optB88-vdW single point on a slab in our DFT code, with a search for lower electronic states, 2 runs (64 to 72 atoms): 143 to 158 s each on 16 vCPUs (AMD EPYC).", "RPBE single point on a slab in our DFT code, with a search for lower electronic states, 2 runs (64 to 72 atoms): 118 to 316 s each on 16 vCPUs (AMD EPYC, Intel Xeon).", "searches for saddles and their ends with a learned potential, and not DFT (72 atoms): 5 s on one shared H100.", "rev-vdW-DF2 force constants of an adsorbate by finite differences in our DFT code, 2 runs (72 atoms): 523 to 1,390 s each on 16 vCPUs (AMD EPYC, Intel Xeon)."]}